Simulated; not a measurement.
{"material": "amorphous Al₅₃Si₂₉B₁₈ oxide", "family": "silicate glasses and oxynitrides", "design": {"base": "Al", "second": "Si", "second_percent": 29, "third": "B", "third_percent": 18, "fourth": null, "fourth_percent": 0, "nitrogen": 0}, "nominal_atomic_percent": {"Al": 20.04, "B": 6.81, "O": 62.19, "Si": 10.96}, "method": "The learned potential PET-MAD-S 1.6 cooled 6 melts of about 100 atoms (starting temperature 3900 to 4400 K) at 110 to 120 K/ps, with its pressure corrected to DFT's, to 45% of their starting temperature, and then to 300 K in a few ps. r²SCAN+rVV10 then relaxed each glass's atoms and volume at 0 K. Springs kept the hot anions from pairing. So fast a quench leaves more disorder than a real glass has, and the composition may really crystallise or unmix. VASP then calculated the cells in r²SCAN+rVV10 at one k-point, without spin. A learned potential proposes how the ions follow a strain or a field, and directions in which it slides are pinned. That can leave one cell's modulus a fifth too high. The moduli are Voigt's averages, an upper bound. Neighbours are counted within 1.32 times the cation's usual distance to its three nearest anions, and their means are over the cations. The mean bond length averages each kind of bond's median. The formation energy is from the elements' crystals and molecules, with no correction. The electrons' responses are plain r²SCAN's. The spectrum is of independent electrons on a finer mesh, with the empty bands raised by HSE06's shift. Tauc's line is fitted where α is 30,000 to 200,000 per cm, and no gap is given where it ends well below the cells' lowest transitions. The index is at 633 nm, from ε∞ in a finite field, with that spectrum's dispersion.", "check_against_measurements": {"summary": "Against measurements on dense films and bulk glasses of oxides and oxynitrides, this method's mean error, and its root-mean-square error in a change, were: density 1% low and 5% (45 cases); Young's modulus 18% low and 21% (29 cases); index 1% high and 3% (34 cases); dielectric constant κ 3% low and 37% (76 cases); Tauc gap 13% low and 23% (31 cases, and 1 with no value). Over amorphous materials of all sorts, they were 1% high and 2% for 50 bond lengths, and 1% high and 13% for 53 coordination numbers. No formation energy or thermal conductivity was compared.", "properties": {"density": {"bar": "met", "least_change_taken_as_resolved": "12%"}, "Young's modulus": {"bar": "missed, with an error in a change of 21% (23% among films), against a bar of 11% and 64% for predicting no change", "least_change_taken_as_resolved": "26%"}, "refractive index": {"bar": "missed, with an error in a change of 4.1% among films, against a bar of 3.5% and 19% for predicting no change", "least_change_taken_as_resolved": "7%"}, "dielectric constant κ": {"bar": "missed, with an error in a change of 37% (45% among films), against a bar of 15% and 90% for predicting no change", "least_change_taken_as_resolved": "57%"}, "Tauc gap": {"bar": "missed, with an error in a change of 23%, against a bar of 9% and 39% for predicting no change", "least_change_taken_as_resolved": "26%"}, "mean bond length": {"bar": "missed, with an error in a change of 2.7% among films, against a bar of 2% and 22% for predicting no change", "least_change_taken_as_resolved": "4%"}, "mean coordination number": {"bar": "missed, with an error in a change of 13% (15% among films), against a bar of 10% and 69% for predicting no change", "least_change_taken_as_resolved": "17%"}}}, "density_g_per_cm3": {"mean": 2.585, "standard_error": 0.067, "cells": 6}, "youngs_modulus_gpa": {"mean": 89.214, "standard_error": 6.058, "cells": 6}, "refractive_index": {"mean": 1.561, "standard_error": 0.018, "cells": 4}, "static_dielectric_constant": {"mean": 5.991, "standard_error": 0.665, "cells": 4}, "tauc_gap_ev": {"mean": 6.418, "standard_error": 0.042, "cells": 4}, "mean_coordination": {"mean": 4.061, "standard_error": 0.049, "cells": 6}, "mean_bond_length_angstrom": {"mean": 1.69, "standard_error": 0.004, "cells": 6}, "formation_energy_ev_per_atom": {"mean": -2.973, "standard_error": 0.007, "cells": 6}, "neighbours": {"Al": {"O": {"number": 4.397, "median_distance_angstrom": 1.798}}, "B": {"O": {"number": 3.122, "median_distance_angstrom": 1.38}}, "O": {"Al": {"number": 1.419, "median_distance_angstrom": 1.798}, "B": {"number": 0.341, "median_distance_angstrom": 1.38}, "Si": {"number": 0.709, "median_distance_angstrom": 1.624}}, "Si": {"O": {"number": 4.03, "median_distance_angstrom": 1.624}}}, "spectrum": {"note": "Near and below the gap it includes the defect states that so fast a quench leaves.", "photon_energy_ev": [5.4, 5.9, 6.4, 6.9, 7.4, 7.9, 8.4, 8.9, 9.4], "epsilon_2": [0.0, 0.006, 0.02, 0.076, 0.17, 0.305, 0.493, 0.749, 0.987]}, "notes_on_the_results": {"remarks": ["HSE06's highest filled and lowest empty levels at Γ, which may be a defect's, lie 5.72, 5.82, 5.68, 5.59 eV apart in the cells. It puts the six levels on each side of the gap 1.15 eV further apart, on average, than r²SCAN does.", "Tauc's line is fitted to the cells' mean r²SCAN spectrum of independent electrons, raised by that much, where α is 30,000 to 200,000 cm⁻¹. α first reaches 10,000 cm⁻¹ at 6.70 eV and 100,000 cm⁻¹ at 8.30 eV.", "The cells' own indices are 1.546, 1.576, 1.602, 1.519, and those cells' mean density is 2.572 g/cm³."]}, "run_times": ["melt and quench on the learned potential PET-MAD-S 1.6 (with VASP's single points, to correct its pressure), 6 runs (98 to 103 atoms): 3,100 to 7,082 s each on 4 vCPUs (AMD EPYC, Intel Xeon).", "r²SCAN+rVV10 relaxation in VASP, 6 runs (98 to 103 atoms): 155 to 486 s each on 16 vCPUs (AMD EPYC, Intel Xeon).", "r²SCAN response to a field in VASP, 4 runs (98 to 103 atoms): 475 to 1,154 s each on 16 vCPUs (AMD EPYC).", "r²SCAN+rVV10 force constants in VASP, 4 runs (98 to 103 atoms): 393 to 675 s each on 16 vCPUs (AMD EPYC).", "r²SCAN+rVV10 elastic constants in VASP, 6 runs (98 to 103 atoms): 535 to 1,048 s each on 16 vCPUs (AMD EPYC).", "HSE06 levels in VASP, 4 runs (98 to 103 atoms): 88 to 152 s each on 16 vCPUs (AMD EPYC, Intel Xeon).", "r²SCAN optical spectrum in VASP, 4 runs (98 to 103 atoms): 344 to 495 s each on 16 vCPUs (AMD EPYC, Intel Xeon)."]}